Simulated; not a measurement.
{"formula": "La2PtO4", "space_group": "I4/mmm", "property": "band gap", "method": {"name": "HSE06, without phonons or spin–orbit coupling, but for the values that name the coupling", "program": "dft", "known_error": "We have no test on such crystals, and in our tests on nine compounds of Pd, Pt or Ir without moments, none an oxide, fluoride or chloride, HSE06 missed the measured gap by 0.3 eV on average, either way."}, "notes": ["HSE06's band edges were sought on its k-mesh, at points where the ground state's bands lie at or near their edges, and where its own levels pointed to a narrower gap. So a place that symmetry doesn't fix is usually taken from those bands, and is only rough.", "The change that spin–orbit coupling makes to the gap is from HSE06 made self-consistent with it.", "Coordinates of k are in the reciprocal axes of the conventional cell."], "caution": "The crystal's structure or ground state is in some doubt; see the notes after the results.", "structure": {"cell": {"a": 4.062, "c": 12.706}, "sites": [["La", "4e", 0, 0, 0.348], ["Pt", "2a", 0, 0, 0], ["O", "4c", 0, 0.5, 0], ["O", "4d", 0, 0.5, 0.25]], "relaxed_in": "r²SCAN", "starting_structure": "a calculated one from the Open Quantum Materials Database"}, "values": {"band_gap_eV": 0.76, "gap_type": "indirect", "valence_top_at": "zone-boundary point k = (0.5, 0.5, 0)", "conduction_bottom_at": "zone-boundary point k = (0, 0, 1)", "least_direct_gap_eV": 2.28, "least_direct_gap_at": "near k = (0, 0, 0.67)", "band_gap_with_spin_orbit_eV": 0.62, "least_direct_gap_with_spin_orbit_eV": 2.34}, "ground_state": {"method": "r²SCAN", "program": "dft", "energy_above_hull_meV_per_atom": 78, "band_gap_eV": 0.0, "band_gap_with_spin_orbit_eV": 0.0, "magnetic_order": "none"}, "notes_on_the_results": {"notes": ["The structure was relaxed as a metal's, since r²SCAN leaves it no gap.", "The remaining notes are on the crystal's structure and ground state.", "Another structure of this formula, one from Alexandria in space group Cmce, lies 43 meV per atom below the crystal.", "Spin–orbit coupling takes the ground state's density of states at the Fermi level from 0.21 to 0.09 per eV per atom."]}, "run_times": {"this_property": ["HSE06 single point with band energies, 2 runs (7 atoms): 4 s (32 k-points, bands at 1 k-point) and 16 s (147 k-points, bands at 7 k-points) on 16 vCPUs.", "HSE06 single point (7 atoms, 147 k-points): 29 s on 16 vCPUs (Intel Xeon).", "HSE06+SOC single point with band energies (7 atoms, 32 k-points, bands at 1 k-point): 19 s on 16 vCPUs (AMD EPYC).", "Together these used 18 vCPU-minutes."]}}